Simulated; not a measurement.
{"formula": "NiAs2", "space_group": "Pnnm", "property": "phonon-limited electrical resistivity", "method": {"name": "Harmonic phonons and their coupling to the electrons by linear response in r²SCAN, without spin–orbit coupling, and then the Boltzmann equation, whose result our own script scales to the converged plasma energy", "program": "dft", "known_error": "In our tests it gave 0.35 to 1.6 times the measured resistivities of 37 compounds, and typically 0.85 times."}, "notes": ["The mesh of phonons stands for a supercell 12 Å wide. The electrons' smearing of 0.4 eV, with which the phonons were calculated, can hide a weak charge-density wave. For the sums over the Fermi surface, the phonons and their coupling were interpolated onto a much denser mesh.", "The resistivity that is given without an axis is the inverse of the conductivity's mean over directions, the mean free path is a mean too, and the plasma energy a root mean square.", "In our tests on 20 superconductors, λ in r²SCAN was typically 1.5 times the value inferred from experiment."], "caution": "Some of these results are doubtful; see the notes after them.", "structure": {"cell": {"a": 4.756, "b": 5.771, "c": 3.554}, "sites": [["Ni", "2a", 0, 0, 0], ["As", "4g", 0.2045, 0.3703, 0]], "relaxed_in": "r²SCAN", "starting_structure": "a measured one from the Crystallography Open Database"}, "values": {"resistivity_300K_microohm_cm": 16, "resistivity_by_axis_300K_microohm_cm": {"a": 16, "b": 18, "c": 14}, "resistivity_rise_300K_percent_per_K": 0.38, "resistivity_77K_microohm_cm": 2.1, "resistivity_of_8nm_wire_along_best_of_three_axes_300K_microohm_cm": 28, "current_weighted_mean_free_path_300K_nm": 12, "drude_lifetime_300K_fs": 18, "electronic_thermal_conductivity_by_wiedemann_franz_300K_W_per_m_K": 46, "plasma_energy_eV": 4.1, "plasma_energy_by_axis_eV": {"a": 3.9, "b": 3.8, "c": 4.7}, "root_mean_square_fermi_speed_1e6_m_per_s": 0.5, "states_of_both_spins_at_fermi_level_per_eV_per_atom": 0.43, "electron_phonon_coupling_lambda": 0.23, "transport_electron_phonon_coupling": 0.28, "phonon_energy_below_which_half_of_the_transport_coupling_lies_meV": 20, "phonon_energy_below_which_half_of_the_resistivity_at_77K_lies_meV": 15}, "ground_state": {"method": "r²SCAN", "program": "dft", "energy_above_hull_meV_per_atom": 0, "magnetic_order": "none"}, "notes_on_the_results": {"notes": ["The density of states is averaged over much less than 0.1 eV, and a mean over that range differs from it.", "In μΩ cm, the resistivity is 1207 times the transport coupling, λ_tr, over the square of the plasma energy in eV, times 0.94 for how fully 300 K excites the phonons, and times 0.87 for the rest: the current favours the states that scatter least, and the bands change within kT of the Fermi level. The rise with temperature and the value at 77 K are by Ziman's formula, which at 77 K lay 10 to 80% above the full Boltzmann equation in our tests.", "The wire is a square one along c, the best of three directions at right angles, whose walls scatter every electron diffusely. Wires in other directions may differ: in our two tests on cubic metals, they gave up to 7% more in NiAl, and about twice as much in ReO₃.", "The mean free path isn't scaled to the converged plasma energy, and its convergence with the mesh for the Fermi surface wasn't checked. With an eighth of the points on the mesh for the Fermi surface, the resistivity comes out 3% higher, and changes by up to 4% along single directions, and the wire's differs by 5%. The full mesh's density of states is within 3% of the converged one. The phonons' own mesh wasn't refined. At q = (0, 0, 0.5), q = (0, 0.5, 0), q = (0.5, 0, 0), q = (0.5, 0, 0.5), q = (0.5, 0.5, 0) and q = (0.5, 0.5, 0.5) in the reciprocal axes of the cell that is given, where a distortion would double the primitive cell, the phonons are merely interpolated, so an instability there could be missed."]}, "run_times": {"this_property": ["r²SCAN single point, 2 runs (6 atoms): 5 s (90 k-points) and 9 s (924 k-points) on 4 vCPUs (Intel Xeon 6975P-C).", "r²SCAN relaxation, 2 runs (6 atoms): 17 s (400 k-points, 5 steps) and 25 s (924 k-points, 7 steps) on 4 vCPUs (Intel Xeon 6975P-C).", "r²SCAN DFPT electron–phonon coupling with its ground state, Boltzmann resistivity and Eliashberg equations (6 atoms, 486 k-points, 18-point q-mesh, 9,216-point fine k- and q-mesh): 30 min on 60 vCPUs (AMD EPYC).", "Together these used 30 vCPU-hours."]}}